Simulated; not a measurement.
{"formula": "Y5Ge3C", "space_group": "P6_3/mcm", "property": "electric field gradients and quadrupole couplings", "method": {"name": "r²SCAN", "program": "dft", "known_error": "In our tests on 74 crystals, 83 quadrupole couplings of various elements lay typically 10% from the measured ones, and within 25% four times in five, though small ones can be far off."}, "notes": ["The gradients are for atoms at rest. Vzz is the tensor's principal value of largest size. A coupling is the size of eQVzz/h, for the isotope's tabulated quadrupole moment Q (Stone, IAEA, INDC(NDS)-0833, 2021). A site's number counts its element's sites in the structure's order."], "caution": "Some of these results are doubtful; see the notes after them.", "values": {"sites": {"Y1": {"Vzz_1e21_V_per_m2": -0.46, "asymmetry": 0.0}, "Y2": {"Vzz_1e21_V_per_m2": -6.55, "asymmetry": 0.24}, "Ge": {"Vzz_1e21_V_per_m2": 9.93, "asymmetry": 0.22, "Vzz_axis": "along c", "isotope": "73Ge", "quadrupole_coupling_size_MHz": 47.1, "highest_NQR_line_MHz": 7.81}, "C": {"Vzz_1e21_V_per_m2": -1.14, "asymmetry": 0.0}}}, "structure": {"cell": {"a": 8.479, "c": 6.523}, "sites": [["Y", "4d", "1/3", "2/3", 0], ["Y", "6g", 0.2205, 0, 0.25], ["Ge", "6g", 0.5892, 0, 0.25], ["C", "2b", 0, 0, 0]], "relaxed_in": "r²SCAN", "starting_structure": "a calculated one from the Materials Project"}, "ground_state": {"method": "r²SCAN", "program": "dft", "energy_above_hull_meV_per_atom": 34, "magnetic_order": "none"}, "notes_on_the_results": {"notes": ["By Löwdin's projections, Ge's p orbital along the axis of Vzz holds 1.01 electrons, and the two across it 1.16 each on average. These counts move charge from anions to cations, so they compare only between sites with like neighbours, and to about 0.03 electron. In our tests an imbalance of under 0.2 electron followed the gradient poorly.", "At Y1, Y2 and C, a coarser mesh of k-points may change the gradient by up to a quarter, or by 0.04 × 10²¹ V/m² where it is small."]}, "run_times": {"this_property": ["r²SCAN single point with electric field gradients, 2 runs (18 atoms): 8 s (288 k-points) and 16 s (640 k-points) on 16 vCPUs (AMD EPYC).", "r²SCAN single point (18 atoms, 288 k-points): 19 s on 16 vCPUs (AMD EPYC).", "Together these used 11 vCPU-minutes."]}}